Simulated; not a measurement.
{"formula": "EuCrTeO6", "space_group": "P-31c", "property": "Bader charges", "method": {"name": "r²SCAN, with Bader's analysis of the density", "program": "our DFT code", "known_error": "In our tests on over 100 crystals, our DFT code's and VASP's mean charges of an element differed by 0.01 e in the median, and by about 0.3 e at most, in perchlorates, where our DFT code's match a calculation with all the electrons."}, "notes": ["A Bader charge is not an oxidation state: in a salt it's usually smaller, and in an alloy it also counts how the atoms share the space.", "Our own script averages the atoms' charges, and gives any maximum of the density on a bond between two like atoms of a non-metal or metalloid to those atoms.", "The values leave out spin–orbit coupling.", "The remaining notes are on the crystal's structure and ground state.", "r²SCAN puts Eu's filled 4f levels too high, which narrows the gap of a compound of divalent Eu or closes it, and its volume can be 5% too small. It also binds trivalent Eu too weakly, by about 0.6 eV for each Eu atom beyond its usual error, in our test against measurement.", "Beside the open 4f shell of trivalent Ce, Eu or Yb, the gap in r²SCAN usually opens at the 4f levels, and was 4 to 8 times too narrow in our tests on five oxides.", "r²SCAN can choose the wrong magnetic order, or give one to a crystal that really has none."], "caution": "The crystal's structure or ground state is in some doubt; see the notes after the results.", "values": {"mean_charges_e": {"Eu": 2.14, "Cr": 1.92, "Te": 3.42, "O": -1.25}, "mean_basin_volumes_Å3": {"Eu": 16.3, "Cr": 7.4, "Te": 8.5, "O": 13.8}}, "structure": {"cell": {"a": 5.128, "c": 10.121}, "sites": [["Eu", "2b", 0, 0, 0], ["Cr", "2c", "1/3", "2/3", 0.25], ["Te", "2d", "2/3", "1/3", 0.25], ["O", "12i", 0.0053, 0.3721, 0.6438]], "relaxed_in": "r²SCAN", "starting_structure": "a calculated one from the Materials Project"}, "ground_state": {"method": "r²SCAN", "program": "our DFT code", "energy_above_hull_meV_per_atom": 0, "magnetic_order": "ferromagnetic", "kind_of_order_is_decided_in_this_method": false}, "notes_on_the_results": {"notes": ["The remaining notes are on the crystal's structure and ground state.", "Learned potentials relaxed some other structures of this formula and put them higher, and DFT didn't calculate them, so one may still be lower.", "Its Eu has a moment of about 6 μB, which marks it as trivalent, or nearly so. The real trivalent ion has no moment in its ground state, since its orbital moment, which is left out here, cancels its spin. r²SCAN also puts its one empty majority-spin 4f level at or just above the Fermi level, which closes any real gap or makes it far too narrow.", "The magnetic order is undecided, since the lowest states are too close to rank with confidence.", "A distortion to a lower symmetry strains the crystal by up to 0.3%, which is averaged out in the structure that is given."]}, "run_times": {"this_property": ["Our DFT code, r²SCAN single point with Bader charges (18 atoms, 384 k-points, spin-polarised): 18 min on 16 vCPUs (AMD EPYC)."]}}